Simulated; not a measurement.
{"formula": "La3Au2Sb3", "space_group": "P6_3/mmc", "property": "Mössbauer parameters", "of": {"nucleus": "121Sb"}, "method": {"name": "r²SCAN+rVV10", "program": "dft", "known_error": "In our tests its isomer shifts missed 16 measured ones by 0.5 mm/s on average, and its quadrupole couplings missed 83 measured ones of various elements, three of them Sb's, by 10% in the median."}, "notes": ["The parameters are for atoms at rest. Velocities are for the γ ray of 37.13 keV. The coupling is eQVzz, for the ground level's tabulated quadrupole moment Q of −543 mb (Stone, IAEA, INDC(NDS)-0833, 2021). A site's number counts its element's sites in the structure's order.", "The isomer shift is against InSb, from the density at the nucleus by a straight line that is fitted to the measured shifts of 16 sites. In our tests that line put InSb itself at +0.47 mm/s, and not at zero. How well it ranks similar crystals hasn't been tested.", "Spin–orbit coupling is left out, which can move the gradients at and beside Au and Sb. In our tests it moved some heavy elements' by next to nothing, and Bi's in Bi₂Se₃ by over half."], "caution": "The crystal's structure or ground state is in some doubt; see the notes after the results.", "structure": {"cell": {"a": 4.648, "c": 24.488}, "sites": [["La", "2c", "1/3", "2/3", 0.25], ["La", "4f", "1/3", "2/3", 0.076], ["Au", "4e", 0, 0, 0.1875], ["Sb", "2a", 0, 0, 0], ["Sb", "4f", "1/3", "2/3", 0.6537]], "relaxed_in": "r²SCAN+rVV10", "starting_structure": "a calculated one, made by putting other elements into a structure from the Materials Project or the Crystallography Open Database and relaxing it with the learned potential PET-OMat"}, "values": {"sites": {"Sb1": {"isomer_shift_mm_per_s": 1.14, "quadrupole_coupling_mm_per_s": 0.43, "Vzz_1e21_V_per_m2": -0.98, "asymmetry": 0, "Vzz_axis": "along c"}, "Sb2": {"isomer_shift_mm_per_s": 1.17, "quadrupole_coupling_mm_per_s": 5.33, "Vzz_1e21_V_per_m2": -12.1, "asymmetry": 0, "Vzz_axis": "along c"}}, "mean_isomer_shift_mm_per_s": 1.16}, "ground_state": {"method": "r²SCAN+rVV10", "program": "dft", "energy_above_hull_meV_per_atom": 0, "magnetic_order": "none"}, "notes_on_the_results": {"notes": ["By Löwdin's projections, Sb1's valence shell holds 1.55 s and 3.91 p electrons, of which the p orbital along the axis of Vzz holds 1.31 electrons, and the two across it 1.30 each on average; Sb2's valence shell holds 1.59 s and 3.85 p electrons, of which the p orbital along the axis of Vzz holds 1.32 electrons, and the two across it 1.26 each on average. These counts move charge from anions to cations, so they compare only between sites with like neighbours, and to about 0.03 electron. In our tests an imbalance of under 0.2 electron followed the gradient poorly. In a few test crystals an s electron was worth about −19 mm/s of shift, and a p electron +1.", "The remaining notes are on the crystal's structure and ground state.", "The ground state's bands, in r²SCAN+rVV10, touch or overlap only slightly, and that functional can close a real gap."]}, "run_times": {"this_property": ["r²SCAN+rVV10 single point with electric field gradients (16 atoms, 128 k-points): 29 s on 4 vCPUs (AMD EPYC).", "r²SCAN+rVV10 single point (16 atoms, 128 k-points): 43 s on 4 vCPUs (AMD EPYC).", "Together these used 4.8 vCPU-minutes."]}}